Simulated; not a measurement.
{"formula": "LiCoGeO4", "space_group": "Imma", "property": "electric field gradients and quadrupole couplings", "method": {"name": "r²SCAN+U (U = 2.3 eV on Co)", "program": "dft", "known_error": "In our tests on 74 crystals, none a known magnet or with a U, 83 quadrupole couplings lay typically 10% from the measured ones, but small ones can be far off, and in four salts with nearly degenerate d orbitals Fe's Mössbauer splittings were mostly 1.6 to 3 times too large."}, "notes": ["The gradients are for atoms at rest. Vzz is the tensor's principal value of largest size. A coupling is the size of eQVzz/h, for the isotope's tabulated quadrupole moment Q (Stone, IAEA, INDC(NDS)-0833, 2021). A site's number counts its element's sites in the structure's order.", "The remaining notes are on the crystal's structure and ground state.", "In a compound of low-spin Fe, Co or Ni without moments, the gap in r²SCAN+U can be too wide as well as too narrow."], "values": {"sites": {"Li": {"Vzz_1e21_V_per_m2": -0.006, "asymmetry": 0.39, "isotope": "7Li", "quadrupole_coupling_size_MHz": 0.0057, "highest_NQR_line_MHz": 0.0029}, "Co": {"Vzz_1e21_V_per_m2": 1.15, "asymmetry": 0.12, "Vzz_axis": "at 70° to its shortest bond (to O)", "isotope": "59Co", "quadrupole_coupling_size_MHz": 11.7, "highest_NQR_line_MHz": 2.51}, "Ge": {"Vzz_1e21_V_per_m2": -5.71, "asymmetry": 0.5, "isotope": "73Ge", "quadrupole_coupling_size_MHz": 27.1, "highest_NQR_line_MHz": 4.42}, "O1": {"Vzz_1e21_V_per_m2": -4.81, "asymmetry": 0.41, "isotope": "17O", "quadrupole_coupling_size_MHz": 2.98, "highest_NQR_line_MHz": 0.866}, "O2": {"Vzz_1e21_V_per_m2": -5.11, "asymmetry": 0.2, "isotope": "17O", "quadrupole_coupling_size_MHz": 3.16, "highest_NQR_line_MHz": 0.942}}}, "structure": {"cell": {"a": 5.694, "b": 5.714, "c": 8.015}, "sites": [["Li", "4e", 0, 0.25, 0.6271], ["Co", "4c", 0.25, 0.25, 0.25], ["Ge", "4a", 0, 0, 0], ["O", "8h", 0, 0.0259, 0.2332], ["O", "8i", 0.2246, 0.25, 0.0104]], "relaxed_in": "r²SCAN+U (U = 2.3 eV on Co)", "starting_structure": "a guess, made by putting other elements into another crystal's structure, and relaxing or resizing it with learned potentials"}, "ground_state": {"method": "r²SCAN+U", "program": "dft", "energy_above_hull_meV_per_atom": 0, "magnetic_order": "none"}, "notes_on_the_results": {"notes": ["Among the atoms of Co, Vzz lies along 2 different directions.", "By Löwdin's projections, Co's d orbitals hold 7.28 electrons, and dxy + dx²−y² − (dxz + dyz)/2 − dz² is +0.07, with z along the axis of Vzz. These counts move charge from anions to cations, so they compare only between sites with like neighbours, and to about 0.03 electron. A positive imbalance makes Vzz more positive, but uneven p orbitals, which aren't counted, often outweigh it."]}, "run_times": {"this_property": ["r²SCAN+U single point with electric field gradients (14 atoms, 300 k-points): 37 s on 4 vCPUs (Intel Xeon).", "r²SCAN+U single point (14 atoms, 300 k-points): 49 s on 4 vCPUs (Intel Xeon).", "Together these used 5.7 vCPU-minutes."]}}